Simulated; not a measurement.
{"material": "Cd(0001) on YAlO₃(100) (orthorhombic perovskite structure)", "family": "metal films on oxides and halides", "design": {"metal": "Cd(0001)", "substrate": "YAlO3(100)"}, "interface": "Cd(0001) on YAlO₃(100) (orthorhombic perovskite structure)", "metal_structure": "hcp", "model": "A clean film on a clean face, at 0 K. It is strained to a common cell with at least six of its atoms to a layer, and never to a smaller one or a multiple of that, even where the two lattices match, so it usually meets the face at many different sites. The work of adhesion is the work to part them, or twice the metal's surface energy if that is less. The contact angle follows from it by the Young–Dupré equation.", "method": "r²SCAN+rVV10 with PAW at 450 eV, in the DFT code. The learned potential PET-MAD searched for the face's reconstruction and the film's placing, and DFT relaxed the lowest that it found, with the ceramic's lower half held and the film's outer layers rigid. There is no dipole correction. Each material's crystal and surface energy, and an insulator's band edges, were calculated once beforehand, and aren't among this design's timed runs.", "check_against_measurements": {"summary": "The work of adhesion was compared with published wetting, mostly read at second hand (Harding 1970, Ogino 1973, Li 1992, Gladkikh 2015, and others). Nearly all is of liquid drops, whose works were divided by 0.78, the median ratio of the liquids' measured tensions to the calculated surface energies. On 46 pairs, changes were 0.73 J/m² off, against 0.84 for predicting none, but changes of substrate alone were no better than predicting none, and Fe, Co and Ni on silica came out about 1 J/m² too low. So the least change is supported only for a change of metal. A single contact angle, fitted to all pairs, does better, at 0.60. Pairs that reacted in the laboratory were left out, though some are allowed here, such as Ti on MgO. The angle was not scored, and the height and the barrier are unchecked. Three pairs that were found later, on Y₂O₃ and BaTiO₃, were missed by 0.4 to 0.6 J/m², and leave those figures nearly as they are. Only 16 of the listed crystals were compared, so the rest are unchecked, as are films of Sb, Bi and compounds.", "properties": {"work of adhesion": {"bar": "missed, with an error in a change of 0.73 J/m² where at most 0.45 was allowed, and 73% of signs right where 80% were needed", "least_change_taken_as_resolved": "0.8 J/m²"}}, "failed": {"a work of adhesion's change between two substrates": "an error in a change of 0.68 J/m², against a bar of 0.45 and 0.60 for predicting no change"}}, "work_of_adhesion_J_per_m2": 0.72, "work_to_part_J_per_m2": 0.72, "work_to_part_before_sides_relax_J_per_m2": 0.85, "work_to_part_by_PET_MAD_J_per_m2": 0.43, "given_back_as_sides_relax_J_per_m2": {"film": 0.06, "ceramic": 0.07}, "contact_angle_degrees": 56, "metal_surface_energy_J_per_m2": 0.46, "ceramic_surface_energy_mean_of_both_faces_J_per_m2": 1.93, "first_layer_above_highest_ceramic_atom_angstrom": 2.57, "first_layer_to_nearest_ceramic_atom": {"Cd–O": {"least_angstrom": 2.42, "mean_angstrom": 3.19, "film_atoms": 10, "film_atoms_near_the_least": 4, "near_means_within_angstrom": 0.35}, "Cd–Y": {"least_angstrom": 3.44, "mean_angstrom": 3.74, "film_atoms": 10, "film_atoms_near_the_least": 7, "near_means_within_angstrom": 0.35}, "Cd–Al": {"least_angstrom": 3.68, "mean_angstrom": 4.0, "film_atoms": 10, "film_atoms_near_the_least": 6, "near_means_within_angstrom": 0.35}}, "in_the_top_angstrom_of_a_cell_of_the_bare_face": "4 O, 1 Y and 2 Al", "area_angstrom2": 76.1, "film_principal_strains": [0.0051, -0.0081], "angle_as_laid_between_film_shortest_in_plane_bond_and_face_shortest_repeat_degrees": 29.7, "k_mesh": [5, 2, 1], "electron_barrier_with_HSE06_edges_eV": 3.08, "ceramic_HSE06_gap_on_its_mesh_eV": 7.38, "barrier_range_over_the_middle_atoms_eV": 0.25, "barrier_definition": "The bulk's HSE06 conduction edge, lined up on the electrostatic potential at the slab's middle atoms, less the slab's r²SCAN+rVV10 Fermi level. The range is the span of those atoms' line-ups. That span is between single sites of a thin, relaxed slab, and isn't the mean's error. In 173 test designs the innermost atoms alone moved the mean by at most about 0.25 eV.", "bulk_HSE06_and_r2SCAN_edges_seconds_on_16_CPUs": 37, "crystals": ["YAlO₃ is indexed in Pnma, with a = 5.310 Å, b = 7.362 Å, c = 5.168 Å, as DFT relaxed it. It started from the Materials Project's entry mp-3792, which PET-MAD relaxed first."], "structure_relaxed_by_PET_MAD": {"cell_angstrom": [[0.0, 5.168, 0.0], [-14.724, 0.0, 0.0], [0.0, 0.0, 32.075]], "elements": ["O", "O", "O", "O", "Y", "Y", "O", "O", "Al", "Al", "Al", "Al", "O", "O", "Y", "Y", "O", "O", "O", "O", "O", "O", "O", "O", "Y", "Y", "O", "O", "Al", "Al", "Al", "Al", "O", "O", "Y", "Y", "O", "O", "O", "O", "O", "O", "O", "O", "Y", "Y", "O", "O", "Al", "Al", "Al", "Al", "O", "O", "Y", "Y", "O", "O", "O", "O", "O", "O", "O", "O", "Y", "Y", "O", "O", "Al", "Al", "Al", "Al", "O", "O", "Y", "Y", "O", "O", "O", "O", "Cd", "Cd", "Cd", "Cd", "Cd", "Cd", "Cd", "Cd", "Cd", "Cd", "Cd", "Cd", "Cd", "Cd", "Cd", "Cd", "Cd", "Cd", "Cd", "Cd", "Cd", "Cd", "Cd", "Cd", "Cd", "Cd", "Cd", "Cd", "Cd", "Cd", "Cd", "Cd", "Cd", "Cd", "Cd", "Cd", "Cd", "Cd", "Cd", "Cd"], "positions_angstrom": [[-7.246, 1.644, 5.5], [-14.608, 1.644, 5.5], [-3.8, 1.644, 5.5], [-11.162, 1.644, 5.5], [-1.842, 2.442, 6.146], [-9.204, 2.442, 6.146], [-5.522, 4.74, 6.19], [-12.885, 4.74, 6.19], [-14.622, 0.127, 6.499], [-7.26, 0.127, 6.499], [-3.785, 0.127, 6.499], [-11.147, 0.127, 6.499], [-1.841, 0.217, 6.425], [-9.203, 0.217, 6.425], [-5.522, 2.555, 6.552], [-12.885, 2.555, 6.552], [-3.39, 3.669, 7.439], [-10.752, 3.669, 7.439], [-0.292, 3.669, 7.439], [-7.655, 3.669, 7.439], [-4.002, 1.036, 8.054], [-11.364, 1.036, 8.054], [-7.042, 1.036, 8.054], [-14.404, 1.036, 8.054], [-1.841, 5.053, 8.748], [-9.203, 5.053, 8.748], [-5.522, 3.032, 8.93], [-12.884, 3.032, 8.93], [-14.692, 2.597, 9.038], [-7.33, 2.597, 9.038], [-3.714, 2.597, 9.038], [-11.076, 2.597, 9.038], [-1.841, 2.172, 9.087], [-9.203, 2.172, 9.087], [-5.522, 0.053, 9.427], [-12.884, 0.053, 9.427], [-0.323, 4.102, 10.169], [-7.685, 4.102, 10.169], [-3.358, 4.102, 10.169], [-10.72, 4.102, 10.169], [-7.045, 1.525, 10.705], [-14.416, 1.522, 10.685], [-3.997, 1.525, 10.706], [-11.352, 1.522, 10.686], [-1.846, 2.629, 11.365], [-9.197, 2.629, 11.364], [-5.52, 4.735, 11.69], [-12.883, 4.745, 11.694], [-0.022, -0.006, 11.768], [-7.368, -0.015, 11.781], [-3.673, -0.016, 11.781], [-11.02, -0.007, 11.768], [-1.851, 0.437, 11.914], [-9.191, 0.437, 11.914], [-5.52, 2.476, 12.11], [-12.883, 2.482, 12.062], [-3.353, 3.597, 12.789], [-10.709, 3.606, 12.771], [-0.332, 3.607, 12.772], [-7.688, 3.599, 12.789], [-4.011, 1.035, 13.494], [-11.35, 1.047, 13.424], [-7.03, 1.036, 13.492], [-14.415, 1.047, 13.424], [-1.831, 5.136, 14.198], [-9.207, 5.136, 14.198], [-5.519, 2.914, 14.416], [-12.881, 2.868, 14.359], [-0.089, 2.676, 14.318], [-7.461, 2.678, 14.345], [-3.577, 2.677, 14.347], [-10.949, 2.675, 14.317], [-1.827, 2.125, 14.621], [-9.211, 2.125, 14.621], [-5.519, 5.08, 14.955], [-12.882, 5.072, 14.784], [-0.158, 4.173, 15.359], [-7.578, 4.167, 15.399], [-3.459, 4.166, 15.403], [-10.881, 4.173, 15.356], [-5.494, 4.106, 18.539], [-4.038, 6.669, 18.129], [-8.34, 4.055, 17.64], [-6.939, 6.668, 18.119], [-11.31, 4.045, 17.712], [-9.863, 6.651, 18.202], [-14.4, 4.042, 17.723], [-12.856, 6.636, 17.954], [-17.37, 4.053, 17.631], [-15.845, 6.649, 18.215], [-6.988, 4.967, 21.05], [-5.467, 7.52, 21.026], [-9.911, 4.925, 20.892], [-8.431, 7.544, 20.946], [-12.829, 4.945, 20.932], [-11.38, 7.534, 20.826], [-15.747, 4.92, 20.891], [-14.282, 7.532, 20.829], [-3.947, 4.961, 21.028], [-17.228, 7.538, 20.964], [-5.457, 4.11, 23.79], [-3.985, 6.694, 23.79], [-8.402, 4.11, 23.79], [-6.93, 6.694, 23.79], [-11.347, 4.11, 23.79], [-9.874, 6.694, 23.79], [-14.292, 4.11, 23.79], [-12.819, 6.694, 23.79], [-17.236, 4.11, 23.79], [-15.764, 6.694, 23.79], [-6.93, 4.971, 26.575], [-5.457, 7.555, 26.575], [-9.874, 4.971, 26.575], [-8.402, 7.555, 26.575], [-12.819, 4.971, 26.575], [-11.347, 7.555, 26.575], [-15.764, 4.971, 26.575], [-14.292, 7.555, 26.575], [-3.985, 4.971, 26.575], [-17.236, 7.555, 26.575]]}, "structure_relaxed_by_DFT": {"cell_angstrom": [[0.0, 5.168, 0.0], [-14.724, 0.0, 0.0], [0.0, 0.0, 32.075]], "elements": ["O", "O", "O", "O", "Y", "Y", "O", "O", "Al", "Al", "Al", "Al", "O", "O", "Y", "Y", "O", "O", "O", "O", "O", "O", "O", "O", "Y", "Y", "O", "O", "Al", "Al", "Al", "Al", "O", "O", "Y", "Y", "O", "O", "O", "O", "O", "O", "O", "O", "Y", "Y", "O", "O", "Al", "Al", "Al", "Al", "O", "O", "Y", "Y", "O", "O", "O", "O", "O", "O", "O", "O", "Y", "Y", "O", "O", "Al", "Al", "Al", "Al", "O", "O", "Y", "Y", "O", "O", "O", "O", "Cd", "Cd", "Cd", "Cd", "Cd", "Cd", "Cd", "Cd", "Cd", "Cd", "Cd", "Cd", "Cd", "Cd", "Cd", "Cd", "Cd", "Cd", "Cd", "Cd", "Cd", "Cd", "Cd", "Cd", "Cd", "Cd", "Cd", "Cd", "Cd", "Cd", "Cd", "Cd", "Cd", "Cd", "Cd", "Cd", "Cd", "Cd", "Cd", "Cd"], "positions_angstrom": [[-7.246, 1.644, 5.5], [-14.608, 1.644, 5.5], [-3.8, 1.644, 5.5], [-11.162, 1.644, 5.5], [-1.842, 2.442, 6.146], [-9.204, 2.442, 6.146], [-5.522, 4.74, 6.19], [-12.885, 4.74, 6.19], [-14.622, 0.127, 6.499], [-7.26, 0.127, 6.499], [-3.785, 0.127, 6.499], [-11.147, 0.127, 6.499], [-1.841, 0.217, 6.425], [-9.203, 0.217, 6.425], [-5.522, 2.555, 6.552], [-12.885, 2.555, 6.552], [-3.39, 3.669, 7.439], [-10.752, 3.669, 7.439], [-0.292, 3.669, 7.439], [-7.655, 3.669, 7.439], [-4.002, 1.036, 8.054], [-11.364, 1.036, 8.054], [-7.042, 1.036, 8.054], [-14.404, 1.036, 8.054], [-1.841, 5.053, 8.748], [-9.203, 5.053, 8.748], [-5.522, 3.032, 8.93], [-12.884, 3.032, 8.93], [-14.692, 2.597, 9.038], [-7.33, 2.597, 9.038], [-3.714, 2.597, 9.038], [-11.076, 2.597, 9.038], [-1.841, 2.172, 9.087], [-9.203, 2.172, 9.087], [-5.522, 0.053, 9.427], [-12.884, 0.053, 9.427], [-0.323, 4.102, 10.169], [-7.685, 4.102, 10.169], [-3.358, 4.102, 10.169], [-10.72, 4.102, 10.169], [-7.044, 1.526, 10.686], [-14.414, 1.524, 10.668], [-3.999, 1.526, 10.686], [-11.353, 1.524, 10.667], [-1.846, 2.634, 11.375], [-9.197, 2.634, 11.375], [-5.521, 4.74, 11.675], [-12.883, 4.748, 11.676], [-0.02, 0.005, 11.773], [-7.368, -0.001, 11.789], [-3.675, -0.001, 11.789], [-11.023, 0.004, 11.773], [-1.85, 0.443, 11.895], [-9.193, 0.442, 11.895], [-5.521, 2.48, 12.106], [-12.883, 2.486, 12.063], [-3.358, 3.606, 12.77], [-10.716, 3.614, 12.752], [-0.326, 3.615, 12.753], [-7.684, 3.606, 12.77], [-4.01, 1.042, 13.46], [-11.356, 1.054, 13.4], [-7.03, 1.043, 13.46], [-14.41, 1.054, 13.4], [-1.834, 5.143, 14.209], [-9.206, 5.143, 14.21], [-5.52, 2.905, 14.389], [-12.882, 2.865, 14.342], [-0.085, 2.688, 14.296], [-7.461, 2.686, 14.324], [-3.58, 2.686, 14.325], [-10.956, 2.686, 14.295], [-1.827, 2.14, 14.576], [-9.214, 2.14, 14.576], [-5.519, 5.068, 14.954], [-12.883, 5.084, 14.804], [-0.146, 4.182, 15.328], [-7.565, 4.168, 15.372], [-3.473, 4.168, 15.374], [-10.893, 4.182, 15.325], [-5.481, 4.06, 18.373], [-4.024, 6.646, 18.087], [-8.352, 4.043, 17.66], [-6.942, 6.647, 18.085], [-11.309, 4.026, 17.702], [-9.857, 6.619, 18.094], [-14.391, 4.022, 17.714], [-12.849, 6.626, 17.962], [-17.347, 4.039, 17.654], [-15.839, 6.618, 18.095], [-6.992, 4.941, 20.866], [-5.477, 7.495, 20.909], [-9.924, 4.925, 20.851], [-8.443, 7.529, 20.881], [-12.841, 4.926, 20.834], [-11.38, 7.522, 20.732], [-15.76, 4.915, 20.822], [-14.301, 7.515, 20.75], [-3.964, 4.934, 20.868], [-17.236, 7.518, 20.884], [-5.467, 4.101, 23.636], [-3.995, 6.686, 23.636], [-8.412, 4.101, 23.636], [-6.94, 6.686, 23.636], [-11.357, 4.101, 23.636], [-9.884, 6.686, 23.636], [-14.302, 4.101, 23.636], [-12.829, 6.686, 23.636], [-17.246, 4.101, 23.636], [-15.774, 6.686, 23.636], [-6.94, 4.963, 26.421], [-5.467, 7.547, 26.421], [-9.884, 4.963, 26.421], [-8.412, 7.547, 26.421], [-12.829, 4.963, 26.421], [-11.357, 7.547, 26.421], [-15.774, 4.963, 26.421], [-14.302, 7.547, 26.421], [-3.995, 4.963, 26.421], [-17.246, 7.547, 26.421]]}, "run_times": ["search of a film's placings with PET-MAD (120 atoms): 65 s on 16 vCPUs (AMD EPYC).", "r²SCAN+rVV10 relaxation of a slab, 5 runs (40 to 120 atoms): 56 to 314 s each on 16 vCPUs (AMD EPYC).", "r²SCAN+rVV10 levels of a slab (120 atoms): 147 s on 16 vCPUs (AMD EPYC)."]}